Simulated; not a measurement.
{"formula": "Cu2ZnSnS4", "space_group": "I-4", "property": "point defect", "of": {"defect": "N on S's site"}, "method": {"name": "HSE06 supercell at one k-point, with the atoms held where r²SCAN left them after a search in PBEsol, and corrected for its size", "program": "VASP 6.6.1, with our DFT code for the band gap and the permittivities, and pydefect 0.10.1 for the correction", "known_error": "Only two deep acceptors' levels were checked, which were 0.06 and 0.13 eV deeper than measured."}, "notes": ["Charges from +1 to −1 were calculated, in a supercell of 48 atoms whose images lie 10.1 Å apart. There, at one mean-value k-point, away from Γ, VASP relaxed eight defect structures with PBEsol, and then, with r²SCAN, the best at each charge that the defect held. A relaxation stops, often at its first step in the second functional, once it is predicted to gain under 4 meV more in the first or 8 meV in the second, and that gain is counted. One that runs out of steps may have up to 50 meV left. The size correction (after Kumagai and Oba) uses a static permittivity of 10.8 to 11.3 by axis, from our DFT code's perturbation theory with r²SCAN. That functional gives this crystal a direct gap of only 0.48 eV, so the permittivity is a rough one, from a coarse k-mesh that avoids the points of high symmetry.", "Only the nearest neighbours are listed, so longer bonds may be left out.", "The remaining notes are on the crystal's structure and ground state.", "r²SCAN puts Cu's and Ag's filled d levels too high, so such a compound's gap is typically 0.6 to 1.1 eV too narrow, and can close."], "caution": "Some of these results are doubtful; see the notes after them.", "structure": {"cell": {"a": 5.414, "c": 10.823}, "sites": [["Cu", "2a", 0, 0, 0], ["Cu", "2c", 0, 0.5, 0.25], ["Zn", "2b", 0, 0, 0.5], ["Sn", "2d", 0, 0.5, 0.75], ["S", "8g", 0.2422, 0.2642, 0.3791]], "relaxed_in": "r²SCAN", "starting_structure": "a measured one from the Crystallography Open Database"}, "values": {"host_band_gap_eV": 1.31, "stable_charges": [0, -1], "transition_levels": [{"charges": "0/-1", "above_valence_band_eV": null, "below_conduction_band_eV": null}]}, "ground_state": {"method": "r²SCAN", "program": "our DFT code", "energy_above_hull_meV_per_atom": 2, "magnetic_order": "none"}, "notes_on_the_results": {"notes": ["VASP then ran HSE06 on two of the defect's structures and on the perfect cell, with the atoms held. Those are the states that were stable in r²SCAN or might become so, and the hybrid hasn't tested any other charge. The valence-band top is the perfect cell's highest level, moved by r²SCAN's step from its k-point to the true top, and the gap of 1.3 eV is HSE06's by our DFT code. These values leave out spin–orbit coupling, which hardly changes the ground state's gap.", "A carrier that is widely spread in r²SCAN isn't shown to be localised in the hybrid. In so small a cell its exchange with itself and the size correction then make its level too deep, so that isn't settled. In our tests such acceptors came out 0.15 to 0.35 eV deeper than measured.", "As the Fermi level rises through the gap, the defect's charge goes from 0 to −1. (0/−1) isn't settled, and came out 0.36 eV above the valence-band top and 0.95 eV below the conduction-band bottom. No positive state was found to be stable in the gap.", "Counting from the valence-band top, the study from r²SCAN's energies, in the same gap, has (0/−1) at 0.07 eV.", "At a charge of −1, it has 1 Zn at 1.96 Å, 2 Cu at 1.98 Å and 1 Sn at 2.03 Å, where S had 2 Cu at 2.30 Å, 1 Zn at 2.34 Å and 1 Sn at 2.44 Å. At a charge of 0, with one unpaired electron and 70% of the atoms' spin on two Cu and one N, it has 1 Zn at 1.96 Å, 2 Cu at 1.98 Å and 1 Sn at 2.05 Å, where S had 2 Cu at 2.30 Å, 1 Zn at 2.34 Å and 1 Sn at 2.44 Å."]}, "run_times": {"this_property": ["Our DFT code, HSE06 single point with band energies (8 atoms, 5×5×5 k-mesh, bands at 1 k-point): 61 s on 16 vCPUs (AMD EPYC).", "Our DFT code, r²SCAN single point with band energies (8 atoms, 128 k-points, bands at 4 k-points): 10 s on 4 vCPUs (AMD EPYC).", "Our DFT code, r²SCAN DFPT permittivity and Born charges with their ground state (8 atoms, 4×4×4 k-mesh): 4.4 min on 4 vCPUs (AMD EPYC).", "Our DFT code, r²SCAN DFPT Γ-point phonons with their ground state (8 atoms, 4×4×4 k-mesh): 4.3 min on 16 vCPUs (AMD EPYC).", "pydefect, finite-size charge corrections, 8 runs: 2 to 4 s each on 4 vCPUs, summing to 21 s.", "Its runs, timed or not, include those on the perfect crystal, and the semilocal search for the defect's structures."]}}